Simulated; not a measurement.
{"formula": "C18H15BrO3", "space_group": "P2_1", "property": "relaxed structure and formation energy", "method": {"name": "r²SCAN+rVV10", "program": "dft", "known_error": "On molecular and organic crystals with hydrogen in our tests, none with a Hubbard U, it put 14 formation energies 0.1 eV per atom below their measured enthalpies, and made volumes 5% too small, on average. Its competing phases and elements may have used any of our builds. Put on one zero, their energies agreed within 0.13 meV per atom in nine of ten, but about one magnetic run in fifty ended in another state."}, "notes": ["The hull is built from a list of measured and predicted phases of these elements, in the same method. Most of those were relaxed by a learned potential and then loosely by DFT, which in a few left the potential's cell as it was.", "The formation energy leaves out zero-point energy, which matters with so much hydrogen.", "The cohesive energy is relative to free atoms, and not to free molecules.", "An organic compound can lie far above the hull and still keep, since its bonds change only over high barriers.", "The groups are judged by their atoms' distances, and leave out bonds to metals.", "A label such as C1 counts that element's sites, in the structure's order.", "The formation energy is relative to graphite, H₂ molecules, O₂ molecules and solid Br₂.", "Our list of phases has no other structure of this formula, so none was compared.", "In a crystal of molecules, the gap in r²SCAN+rVV10 was typically 35 to 45% narrower than by G₀W₀ in our tests."], "values": {"formation_energy_eV_per_atom": -0.132, "energy_above_hull_meV_per_atom": 229, "cohesive_energy_eV_per_atom": 5.1, "band_gap_eV": 2.95, "gap_is_direct": true, "least_direct_gap_eV": 2.95, "density_g_per_cm3": 1.59, "volume_Å3_per_atom": 10.11, "magnetic_order": "none", "covalent_groups_of_non_metals_per_formula_unit": {"C18H15BrO3": 1}, "dimensions_of_bonding": 0, "is_polar": true, "nearest_neighbours_Å": {"C–H": 1.08, "C–O": 1.2, "C–C": 1.34, "C–Br": 1.9}, "neighbours": {"C1": "1 H at 1.08 Å, 1 C at 1.34 Å and 1 O at 1.38 Å (C–C–O 124°)", "C2, C5, C10, C14, C15, C16, C17 and C18": "1 H at 1.08 to 1.09 Å and 2 C at 1.38 to 1.40 Å (C–C–C 120 to 121°)", "C3": "2 O at 1.20 and 1.37 Å and 1 C at 1.49 Å", "C4": "3 H at 1.09 Å and 1 O at 1.43 Å", "C6": "1 O at 1.35 Å and 2 C at 1.39 and 1.40 Å", "C7": "2 H at 1.09 and 1.10 Å (108° apart) and 2 C at 1.49 and 1.54 Å (C–C–C 111°)", "C8, C9 and C13": "3 C at 1.34 to 1.52 Å", "C11": "1 H at 1.09 Å and 3 C (1 at 1.51, 1 at 1.52 and 1 at 1.54 Å)", "C12": "2 C at 1.38 and 1.40 Å (121° apart) and 1 Br at 1.90 Å", "H1, H2, H3, H4, H5, H6, H7, H8, H9, H10, H11, H12, H13, H14 and H15": "1 C at 1.08 to 1.10 Å", "O1 and O2": "2 C at 1.35 to 1.43 Å (116 to 120° apart)", "O3": "1 C at 1.20 Å", "Br": "1 C at 1.90 Å"}, "lowest_mixture_of_other_formulas": [{"formula": "C", "share_of_atoms": 0.432}, {"formula": "(H3O)Br·2H2O", "space_group": "Cc", "share_of_atoms": 0.297, "formation_energy_eV_per_atom": -0.978, "structure_is_from": "the Materials Project"}, {"formula": "CH4", "space_group": "I-43m", "share_of_atoms": 0.27, "formation_energy_eV_per_atom": -0.258, "structure_is_from": "the Materials Project"}], "energy_above_that_mixture_meV_per_atom": 229}, "structure": {"cell": {"a": 6.161, "b": 9.113, "c": 13.609, "beta": 101.7}, "sites": [["C", "2a", -0.0032, 0, 0.3707], ["C", "2a", 0.0108, 0.9394, 0.0323], ["C", "2a", 0.0401, 0.2445, 0.6678], ["C", "2a", 0.0802, 0.4172, 0.1743], ["C", "2a", 0.0612, 0.9519, 0.1361], ["C", "2a", 0.1423, 0.8545, 0.9821], ["C", "2a", 0.2069, 0.7434, 0.3495], ["C", "2a", 0.2002, 0.0126, 0.3513], ["C", "2a", 0.2429, 0.8796, 0.1929], ["C", "2a", 0.2754, 0.2547, 0.4381], ["C", "2a", 0.2954, 0.8822, 0.3069], ["C", "2a", 0.3268, 0.7834, 0.0398], ["C", "2a", 0.3227, 0.1509, 0.3691], ["C", "2a", 0.3764, 0.7949, 0.1432], ["C", "2a", 0.3855, 0.3879, 0.4508], ["C", "2a", 0.401, 0.8179, 0.6712], ["C", "2a", 0.4519, 0.9203, 0.6036], ["C", "2a", 0.4882, 0.1841, 0.3156], ["H", "2a", 0.0438, 0.5207, 0.8281], ["H", "2a", 0.0571, 0.5351, 0.1615], ["H", "2a", 0.0947, 0.5868, 0.6019], ["H", "2a", 0.0836, 0.3926, 0.2528], ["H", "2a", 0.1325, 0.4965, 1.0093], ["H", "2a", 0.1533, 0.23, 0.4828], ["H", "2a", 0.2348, 0.3813, 0.1543], ["H", "2a", 0.2597, 0.6435, 0.3173], ["H", "2a", 0.2697, 0.7404, 0.431], ["H", "2a", 0.2781, 0.8435, 0.7155], ["H", "2a", 0.3468, 0.4666, 0.5045], ["H", "2a", 0.366, 1.0245, 0.594], ["H", "2a", 0.4753, 0.881, 0.332], ["H", "2a", 0.4742, 0.6069, 0.7393], ["H", "2a", 0.52, 0.7378, 0.1856], ["O", "2a", 0.1042, 0.8381, 0.8816], ["O", "2a", 0.1334, 0.376, 0.6499], ["O", "2a", 0.1629, 0.1426, 0.6928], ["Br", "2a", 0.4846, 0.1706, 0.0251]], "relaxed_in": "r²SCAN+rVV10", "before_relaxation": {"source": "a measured one from the Crystallography Open Database", "space_group": "P2_1", "cell": {"a": 6.278, "b": 9.362, "c": 13.927, "beta": 100.67}, "sites": [["C", "2a", 0.0118, 0, 0.3731], ["C", "2a", 0.0255, 0.9347, 0.0396], ["C", "2a", 0.0341, 0.2522, 0.6607], ["C", "2a", 0.0586, 0.4105, 0.166], ["C", "2a", 0.0732, 0.9458, 0.1408], ["C", "2a", 0.1513, 0.8504, 0.9903], ["C", "2a", 0.205, 0.7472, 0.35], ["C", "2a", 0.206, 0.0094, 0.3496], ["C", "2a", 0.246, 0.8767, 0.1954], ["C", "2a", 0.2914, 0.2468, 0.4305], ["C", "2a", 0.2953, 0.8801, 0.3061], ["C", "2a", 0.3283, 0.7815, 0.0466], ["C", "2a", 0.3287, 0.1461, 0.3631], ["C", "2a", 0.3738, 0.7931, 0.1455], ["C", "2a", 0.3989, 0.3765, 0.4395], ["C", "2a", 0.4089, 0.8075, 0.6844], ["C", "2a", 0.4523, 0.9051, 0.6183], ["C", "2a", 0.4818, 0.176, 0.306], ["H", "2a", 0.0151, 0.5018, 0.8278], ["H", "2a", 0.0336, 0.5111, 0.1565], ["H", "2a", 0.0402, 0.5792, 0.5982], ["H", "2a", 0.0672, 0.3875, 0.2338], ["H", "2a", 0.092, 0.4844, 0.9953], ["H", "2a", 0.1921, 0.2271, 0.4706], ["H", "2a", 0.1922, 0.385, 0.1462], ["H", "2a", 0.2459, 0.6624, 0.3178], ["H", "2a", 0.2691, 0.7405, 0.4188], ["H", "2a", 0.3069, 0.8278, 0.7231], ["H", "2a", 0.3701, 0.4439, 0.4845], ["H", "2a", 0.3799, 0.9923, 0.6123], ["H", "2a", 0.4531, 0.8803, 0.3271], ["H", "2a", 0.4878, 0.6089, 0.7389], ["H", "2a", 0.4922, 0.7443, 0.1806], ["O", "2a", 0.1156, 0.8329, 0.8913], ["O", "2a", 0.1197, 0.3797, 0.6423], ["O", "2a", 0.1559, 0.1558, 0.6829], ["Br", "2a", 0.4918, 0.1672, 0.0177]]}}, "measured": ["Measured at 297 K: a = 6.278 Å, b = 9.362 Å, c = 13.927 Å and β = 100.67° (Yetra et al., Organic Letters, 2013; COD 1512587). The relaxed volume is 7.0% smaller. In the measured cell, the relaxed fractional coordinates put every atom but H within 0.24 Å of its measured place, and every H within 0.39 Å. A measured place of H is often rough, above all where it was found with X-rays, which hardly see H and put it too near the atom that it is bonded to."], "notes_on_the_results": {"notes": ["DFT reaches this structure both by itself and after a learned potential has taken the relaxation's first steps. No distortion of lower symmetry was looked for, except any that an order of spins or orbitals brings, so the crystal may be unstable against one.", "Its volume ends 7% smaller than in the measured structure from which it began. The calculation leaves out thermal and zero-point expansion.", "The strongest bonds, judged by their lengths, form separate C₁₈H₁₅O₃Br groups, and the shortest contact between those is H–O at 2.28 Å. Between atoms other than H it is C–O at 3.10 Å.", "No moments survive from a start with parallel spins.", "The band gap is direct, at the zone-boundary point k = (0.5, 0, 0). The conduction bands are as low at a point near k = (0.5, 0.33, 0), to within 0.01 eV. Here k is in the reciprocal axes of the conventional cell."]}, "run_times": {"relaxation_and_ground_state": ["The learned potential PET-MAD, first guess at the structure, which DFT may not use (74 atoms): 52 s on 4 vCPUs (AMD EPYC).", "r²SCAN+rVV10 single point, 2 runs (74 atoms, 16 k-points, spin-polarised): 21 to 27 s each on 16 vCPUs (AMD EPYC).", "r²SCAN+rVV10 relaxation, 4 runs (74 atoms): from 23 s (12 k-points, 7 steps) to 59 s (16 k-points, 13 steps) on 16 vCPUs (AMD EPYC), summing to 2.5 min.", "r²SCAN+rVV10 single point with band energies, 2 runs (74 atoms, 16 k-points): 25 s (bands at 21 k-points) and 45 s (bands at 63 k-points) on 16 vCPUs (AMD EPYC).", "Together these used 74 vCPU-minutes."]}}